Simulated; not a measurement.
{"film": "amorphous In–Ga–Zn oxide (In:Ga:Zn = 3:1:1)", "defect": "one H in an oxygen vacancy", "method": "Plane-wave PAW DFT in VASP 6.6.1, with the potentials In_d, Ga_d_GW, Zn, O and H, at 450 eV, in a periodic amorphous cell of about 72 metal atoms, made self-consistent at the one k-point (¼, ¼, ¼). Each run begins with a rough one in PBEsol, which in a charged cell gives a BRMIX warning, as it starts from neutral atoms. Every run is a single point at a structure that r²SCAN relaxed in our DFT code, in a cell that a learned potential had quenched. A defect's structure is a minimum from a search about one site. It needn't be the lowest there, nor its charge the stable one. The cell has one defect for about 100 O, and a uniform background cancels any charge. Its O are matched to the perfect film's by the least movement, which also names any vacant site, and a distance from the defect is from the nearest of that site and its H. r²SCAN and LAK are meta-GGAs, and HSE06 is a screened hybrid. A shift is a core electron's binding energy, as XPS sees it, less its element's mean in the perfect cell. An initial-state shift has no hole, and is that of the depth of r²SCAN's 1s level, for the metals too. A shift with the hole comes from the cost in total energy of taking an electron from one atom's O 1s, In 3d, Ga 2p or Zn 2p shell and out of the cell, while the valence electrons relax, without spin, and the atoms and the other core electrons are held. That cost less the 1s level's depth is set against its mean over eight O, or two atoms of that metal, drawn at random from the perfect cell, and the difference is added to the initial-state shift. A defect's cell is aligned with the perfect one on the levels of the half of the atoms that lie furthest from the defect. The atoms described are any hydroxyl's O, the nearest metal to any H on metal and, where electrons are trapped, the nearby metal or pair of metals whose spheres gain most s electrons in r²SCAN. Beside an H, those must also match the metals that hold the electrons in our DFT code. If that leaves no O or no metal, the most changed one is added, which is that within 4 Å whose 1s level the defect moves most, up or down. In, Ga and Zn count as bonded to O within 2.65, 2.35 and 2.5 Å, and to H within 2.45, 2.2 and 2.25, and H to O within 1.3.", "film's_making": "The film is modelled by 8 cubic, periodic and stoichiometric cells of 168 atoms, with no surface and no hydrogen of their own. A learned potential cooled each from a melt, at 10 K/ps from 1,900 to 700 K, at no pressure. r²SCAN relaxed the cells to zero pressure, though a cube keeps a shear stress of about 1 GPa, and aged them: it put a vacancy (neutral, and +2) or a proton at each O, or a hydride beside each metal atom, relaxed, undid that and relaxed again, and kept any form that was over 0.04 eV lower with no O–O or metal–metal bond. A wider search can still find lower ones. A sputtered or ALD film isn't made so, and its structure may differ.", "known_errors": "An initial-state shift can have the wrong sign beside a defect: in our first 450 or so defects, r²SCAN's hole added 0.4 to 1.0 eV at a hydroxyl, and took 0.3 to 1.0 eV from a metal with trapped electrons, 0.2 ± 0.1 from a hydride's metal and 0.1 ± 0.2 from an O beside a vacancy. Beside a charged defect that was alone, with no free carriers, the shifts would be roughly 0.2 eV higher for each positive charge and lower for each negative one, which can be 100% of them, and that isn't added. The few drawn atoms leave the zero of the shifts with a hole unsure by about 0.04 eV, or 8% of a shift of 0.5 eV. In five defects' cells, a cutoff of 600 eV or four k-points moved r²SCAN's shifts by at most 0.01 eV, or 2% of their mean size. Between gases, such shifts were within about 5% of those of PySCF with all electrons, though each metal had only two or three gases. No larger cell was tried, and no second code has repeated a film.", "lab_check": "Against hydroxyls' measured O 1s shifts in eight crystalline hydroxides and oxyhydroxides, r²SCAN's were 14% (0.16 eV) off on average, mostly too small, which passes our bar of 25%. LAK's and HSE06's were 12% off. In amorphous InGaZnO₄, ZnGa₂O₄ and ZnAl₂O₄, seven separations of O 1s from a metal's line, less the same in that metal's own oxide, were 92% (0.23 eV) off in r²SCAN, which misses that bar, though the sources themselves scatter by 0.1 to 0.3 eV. The shifts of metal–metal bonds in GaSe and InSe had the right sign and were 33% too small, but are too few for a test. No shift at a vacancy or a hydride was checked.", "series": "XPS shifts: single H atoms in oxygen vacancies in amorphous In–Ga–Zn oxide (In:Ga:Zn = 3:1:1)", "cell": {"name": "cell 2, site 159", "atoms_with_no_defect": "In42 Ga14 Zn14 O98", "side_Å": 12.91, "film's_density_g/cm³": 6.27}, "charge": "+1", "hydrogen_is": "H on metal", "metals_about_the_vacant_site_in_the_perfect_film": "In2Zn2", "atoms_within_4_Å_of_the_defect_or_described_below,_by_their_numbers_in_this_cell,_xyz_in_Å": "the vacant site: -0.05 -0.20 -0.24; H 167: 0.00 0.00 0.00; Zn 65: 1.86 0.51 -0.10; In 30: -0.40 -0.68 1.77; In 21: -1.44 1.02 -1.78; O 96: -1.93 -1.06 -1.80; Zn 62: -0.51 -2.40 -1.59; O 141: 2.40 -1.31 0.24; O 148: -2.60 1.09 0.04; O 153: 1.42 0.05 2.49; O 131: 1.72 2.49 0.19; Zn 60: -3.08 -0.98 -0.03; O 166: -2.21 -1.60 1.58; O 79: -1.35 0.88 2.85; O 118: -0.07 0.57 -3.44; O 87: 2.61 0.86 -1.92; In 5: -1.89 2.40 1.49; O 81: -0.34 2.80 -1.91; O 85: 0.98 -2.39 -2.68; O 90: 0.57 -2.70 2.29; O 162: -1.06 -3.72 -0.37; In 0: 2.01 -0.58 -3.33; In 38: 2.51 -1.80 2.29; O 125: -0.03 3.24 2.06", "atoms": [{"line": "O 1s of atom 96", "is": "the most changed O within 4 Å", "neighbours_(and_how_many_O_each_metal_has)": "Ga at 1.90 Å (4 O), Zn at 1.96 Å (3 O), Zn at 2.11 Å (5 O), In at 2.14 Å (5 O)", "from_the_defect_Å": 2.59, "in_the_perfect_film": "Ga at 1.84 Å (4 O), Zn at 2.04 Å (4 O), Zn at 2.07 Å (5 O), In at 2.15 Å (6 O)", "moved_from_there_Å": 0.09, "initial-state_shift_in_r²SCAN_eV": 0.98, "of_which_the_change_from_the_perfect_film_eV": 0.63, "shift_with_the_hole_eV": {"r²SCAN": 1.09, "LAK": 1.08, "HSE06": 1.1}}, {"line": "Zn 2p of atom 65", "is": "the nearest metal to an H on metal", "neighbours": "O at 1.94, 2.00 and 2.00 Å; H at 1.93 Å; nearest metal In at 3.09 Å", "from_the_defect_Å": 1.93, "in_the_perfect_film": "O at 1.99, 2.00, 2.00 and 2.06 Å; nearest metal In at 3.12 Å", "moved_from_there_Å": 0.09, "initial-state_shift_in_r²SCAN_eV": 0.53, "of_which_the_change_from_the_perfect_film_eV": 0.68, "shift_with_the_hole_eV": {"r²SCAN": 0.27, "LAK": 0.29, "HSE06": 0.27}}], "other_atoms_within_4_Å": {"columns": "the atom (and its neighbours), its distance from the defect in Å, its initial-state shift in r²SCAN, and the change in that from the perfect film, in eV", "rows": ["In 30 (4 O and 1 H, was 5 O) 1.94 0.34 0.37", "In 21 (5 O, was 6 O) 2.41 0.46 0.46", "Zn 62 (3 O, was 4 O) 2.63 0.75 0.82", "O 141 (In2Zn) 2.73 -0.43 0.10", "O 148 (In3Zn) 2.81 0.34 0.22", "O 153 (In2Ga) 2.87 -0.04 -0.01", "O 131 (In3Zn) 3.03 -0.13 0.13", "Zn 60 (5 O) 3.14 0.26 0.12", "O 166 (InGaZn) 3.15 0.29 0.06", "O 79 (In3) 3.27 -0.42 0.00", "O 118 (In3Ga) 3.29 0.29 0.14", "O 87 (In3Zn) 3.32 -0.14 0.05", "In 5 (5 O) 3.40 0.00 0.03", "O 81 (In3Ga) 3.40 -0.06 0.07", "O 85 (In3Zn) 3.45 0.18 0.28", "O 90 (In4) 3.58 0.30 0.03", "O 162 (In3Zn) 3.67 -0.16 0.16", "In 0 (6 O) 3.74 0.30 0.08", "In 38 (5 O) 3.84 0.10 0.02", "O 125 (In3Ga) 3.84 0.28 0.00"]}, "initial-state_shifts_in_r²SCAN_of_the_cell's_97_O": {"mean_change_from_the_perfect_film_of_the_14_within_4_Å_eV": 0.13, "greatest_eV": {"here": 0.98, "at_the_same_sites_in_the_perfect_film": 0.88}, "number_over_+0.8_eV": {"here": 2, "at_the_same_sites_in_the_perfect_film": 1}}, "rough_addition_to_the_shifts_beside_the_defect_if_it_were_alone,_with_no_background_or_free_carriers,_as_a_point_charge_in_the_film's_calculated_static_permittivity_eV": 0.19, "mean_seconds_for_one_hole_on_16_vCPUs,_with_the_last_two_starting_from_r²SCAN's_orbitals": {"the start in PBEsol": 230, "r²SCAN": 398, "LAK": 432, "HSE06": 2598}, "run_times": ["r²SCAN ground state, with core levels and field gradients, in VASP, 2 runs (168 atoms): 664 to 742 s each on 16 vCPUs (AMD EPYC).", "single points with a core hole in r²SCAN, then LAK, then HSE06, in VASP, 2 runs (168 atoms): 2,988 to 4,333 s each on 16 vCPUs (AMD EPYC).", "LAK ground state, with core levels and field gradients, in VASP (168 atoms): 893 s on 16 vCPUs (Intel Xeon).", "HSE06 ground state, with core levels and field gradients, in VASP (168 atoms): 2,893 s on 16 vCPUs (AMD EPYC)."]}